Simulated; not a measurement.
{"material": "amorphous SiO₂/largely crystalline HfO₂ with an oxide layer of 75% Ho and 25% Ti", "family": "dipole layers between amorphous silica and largely crystalline hafnia", "design": {"dopant": "Ti", "codopant": "Ho", "share": 75}, "added_cations_1e14_per_cm2": {"Ho": 5.44, "Ti": 1.81}, "method": "Learned potentials made this structure. NEP89 quenched the two films, and PET-MAD relaxed them, and then, with every mass set to 25 u, melted the middle of the stack at 5000 K, held it at 3200 K for 4.5 ps, cooled it to 1400 K in 9 ps and then to 100 K, and relaxed it. r²SCAN in our DFT code at 500 eV (PAW, Γ point, dipole correction) then relaxed it for up to 12 steps, towards 0.12 eV/Å. Atoms tagged 0 stayed where the potentials put them, and those tagged 2 moved as one body. The undoped stacks' and crystalline oxides' values were calculated beforehand in our DFT code, with the same PAW files. A threshold shift is the vacuum step of a blank, which is the same stack with a layer of HfO₂, less this stack's. The learned potential is poor for open 4f shells, so it melted Y in place of Ho, and only the DFT relaxation tells the two apart. There Ho is trivalent, with its 4f electrons held in the core, so their levels are left out of the gap.", "check_against_measurements": "This method missed its check: for six elements, differences between mean shifts were 0.32 V off, where 0.25 was allowed and predicting no change gives 0.44. That supports a large change's direction, and not its size. The other quantities are unchecked. No measured shift was compared for Ho. Measured with Ti alone, in other stacks: about +0.25 V for 1 nm of its oxide (Maeng et al., Applied Physics Letters 96, 082905, 2010).", "limits": "There is no silicon channel, gate metal or fixed charge, and the layer was put at the interface by hand. The potentials have no explicit long-range electrostatics. PET-MAD's energies favour large dipoles more than r²SCAN's do, so it probably exaggerates differences between layers. The slab's free faces can set its gap. The melt's height is fixed by an assumed volume for each oxide, which the added thickness mostly repeats.", "note": "This is one small glass. Its step scatters from glass to glass by 0.6 to 1.2 V, depending on the layer, so only the mean of many is a prediction. A state's shares are as our DFT code divides it among the atoms, and another division would give other shares.", "caution": "Some of these results are doubtful; see the notes after them.", "zero_of_the_shifts": "The blank only adds HfO₂ to HfO₂, which should shift nothing, yet its vacuum step lies 0.26 ± 0.05 V from that of the stack with no layer, for an unknown cause. So the zero of these shifts is unsure by about that much, and those from the blank were mostly more negative than the measured ones. This layer's mean shift is negative from the blank and positive from the stack with no layer, so the calculation doesn't show which way it moves a threshold.", "threshold_shift_of_all_cells_V": {"mean": -0.199, "standard_error": 0.074, "cells": 127, "mean_from_the_stack_with_no_layer": 0.061}, "r2SCAN": {"vacuum_step_hafnia_less_silica_eV": -1.645, "slab_gap_eV": 4.029, "highest_filled_state_shares": {"Si": 0.0, "O": 0.94, "Hf": 0.01, "Ti": 0.0, "Ho": 0.04}, "lowest_empty_state_shares": {"Si": 0.01, "O": 0.2, "Hf": 0.03, "Ti": 0.76, "Ho": 0.0}, "threshold_shift_V": 0.684, "largest_force_left_eV_per_angstrom": 0.238, "dopants": {"Ho": {"effective_coordination_number": 5.71, "oxygen_bond_angstrom": 2.257, "share_of_its_oxygens_on_Si": 0.42, "share_of_its_oxygens_on_Hf": 0.58}, "Ti": {"effective_coordination_number": 4.52, "oxygen_bond_angstrom": 1.887, "share_of_its_oxygens_on_Si": 0.44, "share_of_its_oxygens_on_Hf": 0.56}}, "Si_O_Si_bridges": 41, "oxygens_on_one_Si": 14, "O_O_bonds": 0}, "structure_from_the_learned_potentials": {"cell_angstrom": [10.5, 10.5, 29.0], "elements": "Si O Si O O Si Si O Si O O O O Si O Si O O O O Si O Si O O Si Si Si O O O O Si O O Si O O O Si O O O Si O Si O O O O O O O Si Si O O O O O O O Si Si Si O Si O O Si O O Hf Hf Hf Hf Hf O O O Hf Hf O Hf Hf O O O O O O Hf O O O O O O Hf Hf O Hf O O O O O O Hf O O O Hf O Hf O Hf Hf O O O O O Hf O Hf O O O O O Hf Hf O Hf Hf O O O O O O O O O O Ti Ho O O O Ho O O Ti O O O O Ho O Ho Ho Ho O", "tags": "111100101001000000000101111000010101001010100010101100110001111111110011222122222111221121121212111112121112121222121121221212121221122121112122111111111111111111111", "positions_angstrom": [[7.43, 4.875, 8.953], [5.488, 3.008, 12.042], [3.821, 10.268, 12.99], [1.768, 5.956, 13.502], [0.617, 8.298, 5.668], [5.634, 7.336, 8.348], [4.322, 2.726, 13.158], [6.863, 6.361, 8.798], [7.961, 8.367, 13.078], [8.092, 10.269, 7.744], [0.619, 5.64, 5.804], [5.003, 7.98, 9.68], [3.835, 1.949, 5.178], [0.667, 4.243, 6.634], [4.625, 6.351, 7.522], [8.202, 0.136, 6.15], [4.425, 3.103, 7.419], [7.179, 9.641, 5.338], [0.771, 4.534, 8.232], [8.822, 2.155, 8.378], [4.677, 1.736, 8.257], [6.666, 3.858, 9.952], [8.435, 2.931, 7.011], [2.569, 8.851, 9.502], [0.421, 3.539, 13.03], [5.743, 7.101, 14.491], [5.173, 3.458, 10.47], [1.352, 7.004, 6.264], [7.817, 1.752, 6.027], [5.42, 7.312, 5.176], [9.778, 3.491, 6.312], [10.098, 10.207, 11.576], [3.579, 0.453, 5.82], [8.844, 1.851, 12.47], [2.006, 3.444, 6.201], [3.769, 8.503, 10.597], [9.753, 10.49, 5.669], [1.272, 7.04, 7.897], [3.282, 7.412, 11.669], [5.799, 8.831, 5.742], [4.242, 9.797, 11.472], [2.869, 7.014, 5.715], [4.118, 7.278, 14.35], [7.788, 0.97, 8.793], [6.238, 1.427, 8.581], [0.658, 9.84, 6.166], [8.959, 5.133, 9.371], [2.009, 0.063, 5.611], [0.019, 8.319, 9.813], [0.725, 9.852, 7.775], [7.943, 0.534, 10.339], [7.836, 9.978, 12.852], [3.978, 0.544, 7.399], [3.627, 3.347, 6.023], [10.274, 8.613, 11.373], [4.881, 10.016, 14.19], [5.976, 8.555, 7.335], [4.214, 4.76, 5.424], [7.401, 4.099, 7.534], [0.726, 7.915, 12.431], [8.822, 7.837, 11.753], [4.309, 2.212, 9.783], [9.686, 3.195, 12.068], [10.431, 4.557, 9.653], [8.652, 0.403, 11.785], [4.278, 4.749, 10.357], [1.186, 8.523, 8.723], [8.608, 4.384, 12.43], [4.566, 9.791, 5.26], [4.319, 6.324, 5.92], [3.544, 1.357, 12.897], [0.66, 5.506, 10.741], [6.787, 4.45, 22.292], [9.374, 2.696, 23.391], [4.124, 9.699, 23.383], [2.618, 4.488, 18.367], [9.376, 9.696, 23.388], [8.227, 0.95, 23.816], [5.378, 6.197, 21.807], [2.656, 6.199, 22.003], [1.54, 4.45, 22.294], [5.198, 6.201, 19.621], [1.124, 2.822, 18.086], [2.225, 0.991, 18.181], [9.373, 6.195, 23.39], [5.418, 4.452, 23.767], [6.533, 7.941, 20.222], [1.301, 4.526, 20.13], [0.168, 7.952, 23.757], [6.516, 4.416, 20.135], [1.266, 6.211, 18.009], [1.54, 7.95, 22.287], [8.933, 7.841, 14.312], [8.226, 4.45, 23.818], [0.82, 0.956, 20.001], [0.167, 4.445, 23.764], [1.438, 7.807, 15.463], [3.631, 2.594, 18.479], [4.513, 2.443, 16.482], [5.224, 2.881, 19.754], [3.591, 0.271, 19.428], [6.789, 7.944, 22.288], [4.003, 7.971, 19.732], [2.653, 2.702, 22.007], [3.109, 4.019, 16.382], [6.054, 2.927, 17.896], [6.313, 9.417, 18.107], [0.129, 2.692, 21.808], [10.382, 2.902, 19.654], [7.908, 6.195, 21.997], [8.772, 2.326, 18.744], [5.374, 2.708, 21.807], [6.79, 0.949, 22.289], [2.653, 9.7, 21.995], [10.488, 9.547, 19.634], [5.416, 0.951, 23.755], [10.11, 7.164, 15.819], [5.146, 9.659, 19.74], [8.227, 7.942, 23.816], [3.802, 6.154, 18.054], [7.903, 2.701, 22.002], [2.977, 7.953, 23.814], [3.027, 1.155, 16.379], [4.124, 2.701, 23.393], [1.333, 7.949, 20.074], [1.538, 0.949, 22.289], [1.296, 9.602, 18.088], [2.977, 0.948, 23.814], [2.471, 9.524, 13.439], [0.126, 9.7, 21.803], [5.418, 7.95, 23.76], [7.754, 7.997, 18.553], [2.643, 7.858, 18.213], [2.976, 4.453, 23.824], [4.125, 6.2, 23.393], [10.5, 6.255, 19.629], [5.376, 9.695, 21.8], [9.337, 4.695, 19.422], [10.199, 3.157, 10.509], [9.162, 6.864, 17.54], [0.133, 6.195, 21.81], [3.992, 4.534, 19.93], [0.167, 0.944, 23.762], [7.9, 9.697, 22.006], [6.629, 6.299, 18.216], [8.923, 9.816, 18.373], [2.391, 7.741, 13.833], [7.414, 0.932, 17.912], [6.318, 0.994, 20.031], [5.777, 0.764, 16.418], [6.525, 7.668, 13.132], [7.799, 4.374, 17.847], [6.236, 8.146, 15.676], [7.984, 3.358, 15.98], [5.114, 9.588, 15.973], [9.251, 7.845, 19.967], [5.164, 2.755, 14.554], [6.261, 5.607, 14.703], [10.232, 5.421, 15.067], [1.651, 4.172, 14.717], [3.762, 8.954, 16.991], [10.117, 5.989, 12.807], [7.18, 3.794, 14.139], [2.699, 5.367, 11.55], [3.243, 3.896, 13.162]]}, "structure_after_r2SCAN": {"cell_angstrom": [10.5, 10.5, 29.0], "elements": "Si O Si O O Si Si O Si O O O O Si O Si O O O O Si O Si O O Si Si Si O O O O Si O O Si O O O Si O O O Si O Si O O O O O O O Si Si O O O O O O O Si Si Si O Si O O Si O O Hf Hf Hf Hf Hf O O O Hf Hf O Hf Hf O O O O O O Hf O O O O O O Hf Hf O Hf O O O O O O Hf O O O Hf O Hf O Hf Hf O O O O O Hf O Hf O O O O O Hf Hf O Hf Hf O O O O O O O O O O Ti Ho O O O Ho O O Ti O O O O Ho O Ho Ho Ho O", "tags": "111100101001000000000101111000010101001010100010101100110001111111110011222122222111221121121212111112121112121222121121221212121221122121112122111111111111111111111", "positions_angstrom": [[7.421, 4.886, 8.934], [5.364, 3.199, 11.958], [3.936, 10.315, 12.886], [1.732, 6.019, 13.551], [0.617, 8.298, 5.668], [5.634, 7.336, 8.348], [4.161, 2.87, 13.007], [6.863, 6.361, 8.798], [8.001, 8.426, 13.083], [8.092, 10.269, 7.744], [0.619, 5.64, 5.804], [5.004, 7.966, 9.68], [3.835, 1.949, 5.178], [0.667, 4.243, 6.634], [4.625, 6.351, 7.522], [8.202, 0.136, 6.15], [4.425, 3.103, 7.419], [7.179, 9.641, 5.338], [0.771, 4.534, 8.232], [8.822, 2.155, 8.378], [4.677, 1.736, 8.257], [6.588, 3.916, 9.915], [8.435, 2.931, 7.011], [2.548, 8.792, 9.528], [0.18, 3.699, 12.979], [5.866, 7.292, 14.719], [5.069, 3.556, 10.367], [1.352, 7.004, 6.264], [7.817, 1.752, 6.027], [5.42, 7.312, 5.176], [9.778, 3.491, 6.312], [10.081, 10.267, 11.605], [3.579, 0.453, 5.82], [8.715, 1.934, 12.405], [2.006, 3.444, 6.201], [3.781, 8.505, 10.589], [9.753, 10.49, 5.669], [1.272, 7.04, 7.897], [3.386, 7.45, 11.749], [5.799, 8.831, 5.742], [4.261, 9.857, 11.352], [2.869, 7.014, 5.715], [4.248, 7.32, 14.471], [7.788, 0.97, 8.793], [6.238, 1.427, 8.581], [0.658, 9.84, 6.166], [8.948, 5.174, 9.318], [2.009, 0.063, 5.611], [-0.016, 8.376, 9.797], [0.725, 9.852, 7.775], [7.929, 0.511, 10.326], [7.809, 10.022, 12.844], [3.978, 0.544, 7.399], [3.627, 3.347, 6.023], [10.281, 8.674, 11.363], [5.11, 10.124, 13.977], [5.976, 8.555, 7.335], [4.214, 4.76, 5.424], [7.401, 4.099, 7.534], [0.777, 7.959, 12.37], [8.825, 7.892, 11.74], [4.281, 2.226, 9.764], [9.49, 3.31, 11.991], [10.406, 4.596, 9.627], [8.62, 0.448, 11.777], [4.106, 4.797, 10.232], [1.17, 8.521, 8.719], [8.441, 4.532, 12.33], [4.566, 9.791, 5.26], [4.319, 6.324, 5.92], [3.606, 1.391, 12.85], [0.604, 5.556, 10.727], [6.281, 5.159, 21.835], [8.868, 3.405, 22.934], [3.618, 10.408, 22.927], [2.21, 5.153, 18.006], [8.87, 10.405, 22.931], [7.721, 1.659, 23.359], [4.872, 6.906, 21.351], [2.15, 6.908, 21.546], [1.034, 5.158, 21.838], [4.734, 6.907, 19.201], [0.649, 3.566, 17.592], [1.699, 1.67, 17.704], [8.867, 6.904, 22.933], [4.912, 5.161, 23.31], [6.088, 8.66, 19.729], [0.828, 5.216, 19.709], [-0.339, 8.66, 23.3], [6.081, 5.102, 19.72], [0.792, 6.828, 17.623], [1.034, 8.659, 21.83], [9.044, 7.974, 14.258], [7.72, 5.158, 23.362], [0.404, 1.645, 19.502], [-0.339, 5.154, 23.308], [1.502, 8.042, 15.458], [3.156, 3.185, 18.163], [4.098, 3.092, 16.2], [4.833, 3.562, 19.329], [3.106, 0.782, 18.768], [6.283, 8.653, 21.832], [3.572, 8.676, 19.255], [2.147, 3.41, 21.55], [2.911, 4.754, 16.102], [5.628, 3.652, 17.467], [5.945, 10.137, 17.642], [-0.377, 3.4, 21.352], [9.922, 3.593, 19.219], [7.402, 6.904, 21.54], [8.254, 2.955, 18.528], [4.868, 3.416, 21.351], [6.284, 1.658, 21.832], [2.147, 10.409, 21.539], [10.014, 10.22, 19.136], [4.91, 1.66, 23.299], [10.167, 7.269, 15.788], [4.735, 10.364, 19.268], [7.721, 8.651, 23.359], [3.329, 6.841, 17.672], [7.396, 3.41, 21.545], [2.471, 8.662, 23.357], [2.318, 2.147, 15.831], [3.618, 3.41, 22.936], [0.85, 8.638, 19.587], [1.032, 1.658, 21.832], [0.829, 10.271, 17.561], [2.471, 1.657, 23.358], [2.646, 9.524, 13.432], [-0.38, 10.409, 21.346], [4.912, 8.659, 23.303], [7.302, 8.622, 17.988], [2.216, 8.554, 17.703], [2.47, 5.162, 23.367], [3.619, 6.909, 22.936], [9.967, 6.94, 19.207], [4.87, 10.404, 21.344], [8.861, 5.34, 18.975], [10.097, 3.214, 10.477], [8.778, 7.323, 17.23], [-0.374, 6.904, 21.353], [3.562, 5.206, 19.525], [-0.339, 1.653, 23.306], [7.394, 10.406, 21.55], [6.203, 6.891, 17.868], [8.512, 10.484, 17.834], [2.514, 7.75, 13.854], [7.128, 1.692, 17.289], [5.81, 1.691, 19.597], [5.164, 1.348, 16.131], [6.618, 7.63, 13.273], [7.356, 5.037, 17.374], [6.308, 8.503, 15.763], [7.671, 3.302, 15.806], [5.026, 10.022, 15.825], [8.764, 8.559, 19.486], [4.966, 3.269, 14.372], [6.509, 5.845, 15.162], [10.119, 5.502, 15.048], [1.385, 4.058, 14.701], [3.476, 9.583, 16.523], [10.101, 6.068, 12.796], [7.007, 4.037, 14.007], [2.614, 5.478, 11.516], [2.905, 3.842, 12.959]]}, "notes_on_the_results": {"known_limit": "Where our DFT code holds a lanthanide's 4f shell in the core, it uses pslibrary's PAW files with an added f projector. That projector was set by agreement with VASP, so a repeat in VASP isn't wholly independent. "}, "run_times": ["melt and quench of 2 cells with the learned potential PET-MAD, 64 runs (165 atoms): 2,099 to 6,058 s each on 4 vCPUs (AMD EPYC, Intel Xeon).", "r²SCAN relaxation in our DFT code, 128 runs (165 atoms): 140 to 911 s each on 16 vCPUs (AMD EPYC, Intel Xeon).", "HSE06 single point in our DFT code, 4 runs (165 atoms): 481 to 736 s each on 16 vCPUs (AMD EPYC)."]}